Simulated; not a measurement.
{"formula": "NH4ZnBP2O8", "space_group": "P-1", "property": "phonon spectrum", "method": {"name": "harmonic phonons by finite displacements in r²SCAN", "program": "The DFT code for the forces and phonopy 4.13 for the interpolation, with our own scripts for the force constants and sums", "known_error": "In our tests of r²SCAN on insulators without moments, the highest optical frequency at Γ, without any longitudinal shift, was typically 1.3% from the measured one (91 crystals) and the entropy at 298 K 1.2% (62), with nine in ten within about 6 and 4%, but one soft polar mode was 30% too low."}, "notes": ["The force constants are from frozen waves at 8 distinct wavevectors, on a superlattice that is at least 14 Å across.", "The LO–TO splitting is from Born charges and ε∞ found by perturbation theory with r²SCAN.", "The optical frequencies at Γ are without the shift of the longitudinal modes.", "The sums over the modes are given whether or not the crystal survives to each temperature, and leave out anharmonicity and thermal expansion.", "An instability between the calculated wavevectors could be missed, as could a weak one to a uniform strain.", "The Debye temperature is that of a Debye spectrum with the same mean frequency, and can lie far from the usual one, which rests on the sound waves.", "The dispersion's lines are in the reciprocal axes of the conventional cell, and run from Γ up to the wave that doubles the primitive cell. A point with * is interpolated, which is least sure for the lowest branches, and can make a real mode imaginary. At ζ = 0 the longitudinal modes have their shift for that direction. Only the lowest and the highest modes are listed, and … stands for the rest.", "Wavevectors q are in the reciprocal axes of the conventional cell.", "The remaining notes are on the crystal's structure and ground state.", "The gap in r²SCAN is typically 20 to 30% too narrow, by our tests."], "values": {"has_imaginary_modes": false, "highest_frequency_cm-1": 3434, "optical_frequencies_at_gamma_cm-1": [82, 90, 105, 111, 117, 125, 132, 133, 141, 146, 153, 161, 162, 175, 179, 187, 191, 196, 197, 228, 233, 268, 274, 278, 283, 306, 321, 326, 343, 346, 353, 373, 376, 381, 389, 392, 398, 404, 407, 427, 440, 451, 466, 484, 493, 507, 512, 535, 536, 545, 564, 576, 576, 595, 603, 622, 624, 694, 701, 843, 845, 887, 929, 939, 950, 963, 964, 1003, 1024, 1026, 1029, 1058, 1092, 1106, 1107, 1112, 1134, 1135, 1165, 1177, 1187, 1462, 1468, 1471, 1475, 1515, 1516, 1733, 1739, 1744, 1745, 3160, 3163, 3276, 3278, 3310, 3310, 3421, 3423], "highest_longitudinal_frequency_at_gamma_cm-1": 3434, "frequencies_at_zone_boundary_cm-1": {"q = (0, 1/2, 1/2)": [42, 50, 73, 75, 92, 101, 103, 108, 122, 123, 132, 138, 147, 155, 160, 165, 172, 178, 188, 189, 194, 216, 230, 231, 269, 274, 283, 298, 311, 321, 331, 334, 344, 354, 367, 372, 381, 389, 395, 400, 403, 408, 430, 442, 451, 471, 476, 493, 504, 513, 533, 540, 544, 566, 579, 582, 595, 605, 623, 624, 693, 707, 845, 850, 895, 930, 943, 951, 962, 963, 1005, 1026, 1030, 1044, 1056, 1091, 1107, 1110, 1122, 1132, 1159, 1168, 1170, 1238, 1464, 1467, 1475, 1479, 1516, 1521, 1736, 1737, 1743, 1745, 3160, 3166, 3276, 3279, 3311, 3320, 3424, 3426], "q = (1/2, 1/2, 1/2)": [50, 69, 79, 83, 97, 100, 110, 120, 125, 135, 138, 141, 144, 153, 154, 165, 173, 175, 185, 187, 193, 196, 218, 226, 240, 262, 283, 302, 306, 326, 332, 342, 350, 362, 370, 380, 385, 389, 392, 400, 402, 414, 414, 444, 460, 476, 480, 493, 502, 525, 530, 532, 555, 559, 568, 581, 588, 602, 648, 661, 662, 693, 859, 875, 892, 898, 930, 949, 980, 990, 1003, 1008, 1034, 1079, 1082, 1090, 1093, 1108, 1119, 1123, 1141, 1169, 1177, 1218, 1464, 1466, 1477, 1478, 1515, 1519, 1737, 1737, 1742, 1745, 3162, 3174, 3276, 3281, 3313, 3314, 3422, 3424], "q = (0, 1/2, 0)": [53, 64, 77, 82, 89, 103, 104, 116, 119, 126, 136, 139, 145, 155, 155, 161, 175, 182, 186, 186, 195, 219, 224, 233, 270, 273, 280, 290, 312, 319, 329, 338, 348, 348, 370, 372, 381, 386, 392, 399, 401, 409, 427, 446, 458, 466, 480, 499, 504, 522, 537, 538, 543, 563, 576, 579, 598, 603, 624, 624, 690, 709, 843, 848, 893, 931, 939, 950, 960, 967, 1001, 1030, 1042, 1051, 1056, 1089, 1106, 1110, 1114, 1154, 1154, 1170, 1194, 1197, 1462, 1471, 1476, 1477, 1517, 1519, 1734, 1738, 1744, 1746, 3161, 3165, 3280, 3282, 3309, 3313, 3421, 3430], "q = (1/2, 1/2, 0)": [56, 72, 79, 96, 99, 103, 107, 110, 115, 126, 131, 134, 139, 146, 150, 155, 172, 185, 188, 188, 192, 209, 224, 235, 246, 254, 288, 300, 312, 332, 335, 338, 341, 361, 366, 372, 389, 394, 395, 398, 406, 407, 420, 446, 456, 474, 478, 507, 515, 519, 522, 530, 549, 552, 572, 583, 590, 597, 650, 662, 664, 690, 852, 880, 890, 898, 934, 950, 973, 984, 1012, 1018, 1042, 1071, 1084, 1087, 1093, 1104, 1117, 1125, 1150, 1173, 1175, 1202, 1463, 1473, 1473, 1480, 1514, 1519, 1734, 1739, 1743, 1744, 3163, 3172, 3276, 3286, 3309, 3313, 3421, 3426], "q = (0, 0, 1/2)": [60, 76, 78, 89, 90, 99, 101, 115, 116, 129, 134, 137, 141, 153, 154, 160, 161, 181, 182, 188, 201, 203, 227, 245, 267, 268, 278, 312, 312, 321, 333, 338, 341, 348, 366, 368, 387, 390, 394, 397, 402, 406, 428, 444, 453, 468, 481, 497, 503, 524, 534, 539, 540, 570, 577, 587, 598, 602, 622, 626, 694, 705, 845, 851, 890, 927, 943, 951, 961, 970, 1004, 1026, 1030, 1054, 1088, 1097, 1108, 1111, 1119, 1130, 1160, 1174, 1187, 1196, 1465, 1466, 1473, 1480, 1516, 1516, 1736, 1737, 1743, 1748, 3160, 3164, 3276, 3282, 3315, 3318, 3422, 3422], "q = (1/2, 0, 0)": [61, 75, 80, 87, 97, 105, 108, 116, 120, 121, 135, 148, 150, 154, 161, 163, 171, 171, 181, 184, 197, 201, 221, 228, 234, 260, 291, 296, 309, 319, 330, 345, 345, 365, 367, 376, 383, 390, 394, 397, 407, 412, 422, 445, 461, 474, 483, 498, 508, 527, 528, 531, 547, 553, 570, 579, 590, 601, 651, 658, 673, 693, 852, 877, 896, 898, 933, 949, 978, 982, 1015, 1015, 1040, 1044, 1084, 1090, 1095, 1109, 1116, 1139, 1164, 1170, 1185, 1194, 1463, 1470, 1473, 1475, 1515, 1520, 1734, 1738, 1744, 1747, 3162, 3173, 3276, 3278, 3309, 3311, 3422, 3428], "q = (1/2, 0, 1/2)": [68, 73, 75, 90, 94, 98, 99, 108, 119, 123, 123, 136, 146, 152, 154, 162, 177, 182, 187, 188, 188, 203, 215, 228, 248, 261, 292, 298, 311, 329, 331, 340, 343, 365, 368, 379, 383, 389, 398, 402, 406, 407, 416, 445, 458, 478, 479, 495, 514, 518, 521, 532, 553, 559, 570, 583, 585, 595, 654, 661, 666, 693, 860, 877, 896, 899, 929, 948, 977, 979, 1003, 1012, 1041, 1053, 1082, 1088, 1093, 1112, 1119, 1139, 1166, 1175, 1183, 1188, 1465, 1466, 1471, 1475, 1515, 1518, 1738, 1738, 1745, 1746, 3163, 3167, 3276, 3280, 3312, 3314, 3423, 3424]}, "dispersion_cm-1": {"(ζ, 0, 0)": {"ζ = 0": [0, 0, 0, 82, 90, 105, 114, 117, 125, 132, 134, 143, 146, 154, 161, 166, 179, "…", 3279, 3310, 3310, 3421, 3428], "ζ = 1/4*": [32, 50, 62, 90, 92, 105, 105, 117, 126, 129, 133, 145, 148, 155, 160, "…", 3279, 3310, 3311, 3421, 3428], "ζ = 1/2": [61, 75, 80, 87, 97, 105, 108, 116, 120, 121, 135, 148, 150, 154, 161, "…", 3278, 3309, 3311, 3421, 3427]}, "(0, ζ, 0)": {"ζ = 0": [0, 0, 0, 82, 90, 105, 117, 120, 125, 132, 134, 146, 149, 153, 161, 168, 175, "…", 3287, 3310, 3310, 3421, 3432], "ζ = 1/4*": [33, 39, 69, 87, 93, 100, 106, 119, 122, 130, 131, 146, 149, 152, 158, "…", 3285, 3309, 3312, 3421, 3431], "ζ = 1/2": [53, 64, 77, 82, 89, 103, 104, 116, 119, 126, 136, 139, 145, 155, 155, "…", 3282, 3309, 3313, 3421, 3430]}, "(0, 0, ζ)": {"ζ = 0": [0, 0, 0, 82, 90, 105, 116, 117, 125, 132, 133, 145, 146, 154, 161, 162, 175, "…", 3281, 3310, 3325, 3421, 3423], "ζ = 1/4*": [33, 48, 58, 90, 94, 100, 109, 114, 123, 125, 138, 139, 146, 151, 154, "…", 3281, 3311, 3322, 3422, 3423], "ζ = 1/2": [60, 75, 78, 89, 90, 99, 101, 115, 116, 129, 134, 137, 141, 153, 154, "…", 3282, 3315, 3318, 3422, 3422]}}, "density_of_states": {"bin_width_cm-1": 200, "percent_of_modes": [21, 18, 17, 5, 8, 13, 1, 6, 4, 0, 0, 0, 0, 0, 0, 2, 4, 2]}, "mean_frequency_cm-1": 840, "mean_frequency_by_element_cm-1": {"N": 613, "H": 1742, "Zn": 189, "B": 834, "P": 650, "O": 547}, "debye_temperature_of_the_mean_frequency_K": 1611, "widest_gap_cm-1": 1412, "branch_groups": [{"branches": 43, "range_cm-1": [0, 430], "kinetic_energy_percent": {"O": 49, "H": 16, "Zn": 13, "N": 11}}, {"branches": 19, "range_cm-1": [440, 710], "kinetic_energy_percent": {"O": 76, "P": 17}}, {"branches": 22, "range_cm-1": [842, 1238], "kinetic_energy_percent": {"O": 57, "P": 22, "B": 21}}, {"branches": 4, "range_cm-1": [1461, 1482], "kinetic_energy_percent": {"H": 87, "N": 12}}, {"branches": 2, "range_cm-1": [1514, 1523], "kinetic_energy_percent": {"H": 87, "N": 12}}, {"branches": 4, "range_cm-1": [1733, 1748], "kinetic_energy_percent": {"H": 100}}, {"branches": 2, "range_cm-1": [3160, 3181], "kinetic_energy_percent": {"H": 94}}, {"branches": 2, "range_cm-1": [3276, 3293], "kinetic_energy_percent": {"H": 95}}, {"branches": 2, "range_cm-1": [3309, 3327], "kinetic_energy_percent": {"H": 92}}, {"branches": 2, "range_cm-1": [3421, 3434], "kinetic_energy_percent": {"H": 92}}], "zero_point_energy_meV_per_atom": 156.2, "vibrational_free_energy_meV_per_atom": {"50 K": 156, "100 K": 155, "200 K": 149, "298 K": 138, "600 K": 79, "1000 K": -43}, "vibrational_entropy_J_per_K_mol_atoms": {"50 K": 1.0, "100 K": 3.4, "200 K": 8.4, "298 K": 13.0, "600 K": 24.0, "1000 K": 34.2}, "isochoric_heat_capacity_J_per_K_mol_atoms": {"50 K": 2.1, "100 K": 5.1, "200 K": 9.8, "298 K": 13.0, "600 K": 18.4, "1000 K": 21.3}, "isochoric_specific_heat_at_298_K_J_per_g_K": 0.776, "mean_on_site_force_constant_N_per_m": {"N": 1038, "H": 262, "Zn": 200, "B": 489, "P": 1043, "O": 394}, "rms_displacement_along_one_axis_at_298_K_Å": {"N": 0.149, "H": 0.213, "Zn": 0.101, "B": 0.089, "P": 0.087, "O": 0.111}, "rms_displacement_along_one_axis_at_0_K_Å": {"N": 0.08, "H": 0.153, "Zn": 0.045, "B": 0.052, "P": 0.042, "O": 0.06}, "rms_displacement_by_axis_at_298_K_Å": {"N": {"a": 0.139, "b": 0.138, "c": 0.142}, "H": {"a": 0.203, "b": 0.206, "c": 0.208}, "Zn": {"a": 0.103, "b": 0.106, "c": 0.098}, "B": {"a": 0.082, "b": 0.091, "c": 0.093}, "P": {"a": 0.082, "b": 0.09, "c": 0.089}, "O": {"a": 0.107, "b": 0.108, "c": 0.111}}}, "structure": {"cell": {"a": 7.424, "b": 7.671, "c": 7.788, "alpha": 61.31, "beta": 77.01, "gamma": 64.89}, "sites": [["N", "2i", 0.2332, 0.3847, 0.2566], ["H", "2i", 0.1043, 0.5047, 0.2644], ["H", "2i", 0.2281, 0.3497, 0.1463], ["H", "2i", 0.2516, 0.248, 0.3861], ["H", "2i", 0.3506, 0.4342, 0.2301], ["Zn", "2i", 0.3076, 0.7479, 0.5458], ["B", "2i", 0.1962, 0.0826, 0.9992], ["P", "2i", 0.0382, 0.089, 0.7004], ["P", "2i", 0.4732, 0.2724, 0.8338], ["O", "2i", 0.0545, 0.084, 0.1661], ["O", "2i", 0.0818, 0.1748, 0.825], ["O", "2i", 0.1099, 0.7164, 0.4498], ["O", "2i", 0.2277, 0.9889, 0.6034], ["O", "2i", 0.2907, 0.2293, 0.9701], ["O", "2i", 0.3396, 0.8678, 0.0353], ["O", "2i", 0.4407, 0.5024, 0.7791], ["O", "2i", 0.4919, 0.2208, 0.6652]], "relaxed_in": "r²SCAN", "starting_structure": "a calculated one from the Materials Project"}, "ground_state": {"method": "r²SCAN", "program": "dft", "energy_above_hull_meV_per_atom": 0, "magnetic_order": "none"}, "notes_on_the_results": {"notes": ["The zone's boundary is listed only where a wave doubles the cell. The softest mode there has 45% of its kinetic energy on O, 22% on P and 20% on Zn, and moves the atoms mostly along a. H moves furthest."]}, "run_times": {"this_property": ["r²SCAN single point, 460 runs: from 7 s (34 atoms, 4×4×4 k-mesh) to 54 s (68 atoms, 32 k-points) on 16 vCPUs, summing to 2.5 h.", "r²SCAN DFPT permittivity and Born charges with their ground state (34 atoms, 3×3×3 k-mesh, further k-points of its own for the field's response): 20 s on 16 vCPUs (AMD EPYC).", "phonopy, phonon spectrum and thermal properties from given force constants (34 atoms): 68 s on 4 vCPUs (Intel Xeon).", "phonopy, phonon density of states from given force constants (34 atoms): 24 s on 4 vCPUs (Intel Xeon).", "phonopy, phonon dispersion from given force constants (34 atoms): 2 s on 4 vCPUs (Intel Xeon).", "Together these used 40 vCPU-hours."]}}